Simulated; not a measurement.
{"formula": "TbZnSn", "space_group": "P6_3/mmc", "property": "surface energy and work function", "of": {"face": "(1 0 -1 0)", "termination": "half a plane of Tb, with ZnSn at 1.29 Å beneath it as cut"}, "method": {"name": "r²SCAN on a slab", "program": "our DFT code", "known_error": "In our r²SCAN tests, work functions were 0.2 eV too low on average and up to 0.7 (37 faces of 16 crystals), and five elements' mean surface energies within 21% of measurement; compounds' are untested."}, "notes": ["The surface stress is rough: in our test on one face of a metal, it went from 0.8 to 1.9 N/m with the mesh and the thickness.", "The cut leaves half of one plane on each side, and a face that ends in a whole plane can have very different values.", "The cut breaks 19.5 Tb–Zn (2.95 to 3.65 Å), 13.9 Tb–Sn (3.17 to 3.37 Å) and 5.6 Zn–Sn (2.68 Å) bonds per nm², for the two new faces together.", "The slab is bare and stoichiometric. A learned potential (PET-OMat) chose its cut and starting positions, from which r²SCAN relaxed it. A reconstruction may have been missed, and no other thickness was tried.", "The values leave out spin–orbit coupling.", "The remaining notes are on the crystal's structure and ground state.", "Tb is calculated as trivalent, with its 4f electrons held in the core, so their moment and levels are left out. Its PAW file is pslibrary's, regenerated with an added f projector that was set by agreement with VASP.", "The ground state's values with spin–orbit coupling are our DFT code's without it, plus the changes that VASP finds in r²SCAN, since our DFT code can't add it with our PAW files that hold 4f electrons in the core."], "structure": {"cell": {"a": 4.46, "c": 16.099}, "sites": [["Tb", "2a", 0, 0, 0], ["Tb", "2b", 0, 0, 0.25], ["Zn", "4f", "1/3", "2/3", 0.161], ["Sn", "4f", "1/3", "2/3", 0.6146]], "relaxed_in": "r²SCAN", "starting_structure": "a calculated one from the Materials Project", "slab": {"atoms": 36, "thickness_A": 11.6, "surface_cell": {"a": 4.46, "b": 16.1, "gamma": 90.0}}}, "values": {"surface_energy_J_per_m2": 1.45, "work_function_eV": 3.27, "tensile_surface_stress_averaged_over_directions_N_per_m": 1.2, "outer_atoms_move_out_from_slab_middle_A": {"Tb": -0.36}}, "ground_state": {"method": "r²SCAN", "program": "our DFT code", "energy_above_hull_meV_per_atom": 0, "magnetic_order_without_4f_moments": "none"}, "notes_on_the_results": {"notes": ["Another cut of this face gives 1.43 J/m²."]}, "run_times": {"this_property": ["The learned potential PET-OMat, first guess at the structure, which DFT may not use (12 atoms): 7 s on 4 vCPUs (Intel Xeon).", "The learned potential PET-OMat, screening and relaxations of candidate slabs, 3 runs (at most 112 atoms): from 33 s (1 face) to 4.7 min (14 faces) on 16 vCPUs (AMD EPYC), summing to 6.0 min.", "Our DFT code, r²SCAN relaxation in a fixed cell, 5 runs (cell with vacuum): from 15 s (12 atoms, 81 k-points, 5 steps) to 1.8 min (36 atoms, 27 k-points, 8 steps) on 16 vCPUs (AMD EPYC), summing to 5.2 min.", "Our DFT code, r²SCAN single point, 8 runs: from 9 s (12 atoms, 845 k-points) to 76 s (48 atoms, 39 k-points, cell with vacuum) on 16 vCPUs (AMD EPYC), summing to 6.1 min.", "Our DFT code, r²SCAN single point (12 atoms, 169 k-points, cell with vacuum): 38 s on 4 vCPUs (AMD EPYC).", "Together these used 4.7 vCPU-hours.", "These runs were for 5 cuts of its faces together."]}}